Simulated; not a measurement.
{"formula": "TmCoGe", "space_group": "Pnma", "property": "electric field gradients and quadrupole couplings", "method": {"name": "r²SCAN", "program": "our DFT code", "known_error": "In our tests on 74 crystals, none a known magnet or with a U, 83 quadrupole couplings lay typically 10% from the measured ones, but small ones can be far off, and in four salts with nearly degenerate d orbitals Fe's Mössbauer splittings were mostly 1.6 to 3 times too large."}, "notes": ["The gradients are for atoms at rest. Vzz is the tensor's principal value of largest size. A coupling is the size of eQVzz/h, for the isotope's tabulated quadrupole moment Q (Stone, IAEA, INDC(NDS)-0833, 2021).", "The gradients are those of the magnetic state, whose order, uneven filling of the orbitals or slight distortion can give a site a gradient or an asymmetry that the structure's symmetry forbids. Where it makes a site's atoms differ, the largest is given. An NQR line leaves out the hyperfine field of that order, which would split it.", "In our tests on five metals of lanthanides with 4f in the core, each relaxed in both codes, our DFT code's and VASP's gradients at atoms other than the lanthanide and Pt differed by up to a quarter, and small ones and their asymmetries by more.", "Any hyperfine field from the 4f moments of Tm is left out.", "The remaining notes are on the crystal's structure and ground state.", "Tm is calculated as trivalent, with its 4f electrons held in the core, so their moment and levels are left out. Its PAW file is pslibrary's, regenerated with an added f projector that was set by agreement with VASP.", "r²SCAN can give a metal moments that are too large, or that the real one lacks, and can choose the wrong order."], "caution": "Some of these results are doubtful; see the notes after them.", "structure": {"cell": {"a": 6.828, "b": 4.19, "c": 7.123}, "sites": [["Tm", "4c", 0.013, 0.25, 0.2025], ["Co", "4c", 0.3447, 0.25, 0.9374], ["Ge", "4c", 0.2063, 0.25, 0.6029]], "relaxed_in": "r²SCAN", "starting_structure": "a calculated one from the Materials Project"}, "values": {"sites": {"Tm": {"Vzz_1e21_V_per_m2": null}, "Co": {"Vzz_1e21_V_per_m2": -5.81, "asymmetry": 0.71, "Vzz_axis": "at 65° to its shortest bond (to Ge)", "isotope": "59Co", "quadrupole_coupling_size_MHz": 59.0, "highest_NQR_line_MHz": 12.0}, "Ge": {"Vzz_1e21_V_per_m2": -4.09, "asymmetry": 0.66, "isotope": "73Ge", "quadrupole_coupling_size_MHz": 19.4, "highest_NQR_line_MHz": 3.12}}}, "ground_state": {"method": "r²SCAN", "program": "our DFT code", "energy_above_hull_meV_per_atom": 0, "magnetic_order_without_4f_moments": "antiferromagnetic"}, "notes_on_the_results": {"notes": ["In 10²¹ V/m², Vzz comes out as −9.18 (asymmetry 0.57) at Tm. That isn't given as a value, since the 4f electrons are frozen as a round shell, which leaves out their own gradient.", "By Löwdin's projections, Co's d orbitals hold 7.87 electrons, and dxy + dx²−y² − (dxz + dyz)/2 − dz² is −0.17, with z along the axis of Vzz. These counts move charge from anions to cations, so they compare only between sites with like neighbours, and to about 0.03 electron. A positive imbalance makes Vzz more positive, but uneven p orbitals, which aren't counted, often outweigh it.", "At Ge, a coarser mesh of k-points may change the gradient by up to a quarter, or by 0.04 × 10²¹ V/m² where it is small.", "The remaining notes are on the crystal's structure and ground state.", "In its magnetic order, a distortion strains the crystal by up to 0.4% and shifts atoms by up to 0.01 Å, which is averaged out in the structure that is given."]}, "run_times": {"this_property": ["Our DFT code, r²SCAN single point with electric field gradients, 2 runs (24 atoms, spin-polarised): 1.9 min (240 k-points) and 4.0 min (490 k-points) on 16 vCPUs (AMD EPYC).", "Our DFT code, r²SCAN single point (24 atoms, 256 k-points, spin-polarised): 2.8 min on 16 vCPUs (AMD EPYC).", "Together these used 2.3 vCPU-hours."]}}